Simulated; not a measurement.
{"series": "Y through sheets with a six-atom hole (one ring)", "what_changes": "the sheet", "about": "These values are gathered from the members' own records, and the series may have further members that aren't given here. A pair of members is compared in the methods that have both. The methods disagree on it if two put it in opposite orders, each by more than any stated margin, and it's otherwise too close to tell if one is within that margin. Signs are counted likewise. A percentage is null where the mean size is within the margin. Agreement between methods doesn't show that they're right.", "quantities": [{"quantity": "the barrier for one neutral atom to pass through, from where it lands on the upper face (0 where it falls into the opening; a low one can hide a deep trap, as it leaves out the energy to get away), in eV", "methods_and_checks": ["Plane-wave PAW DFT in our DFT code, on a neutral, free-standing sheet. r²SCAN+rVV10 (in TaS₂ and NbS₂, rev-vdW-DF2) relaxed the minima and paths, which the learned potential PET-MAD-S 1.6 proposed, and the other functionals are single points at its structures. The barriers are unchecked, as we found no measured one for a metal's passage through a known opening. Against related measurements, mostly on supported sheets or bulk crystals, r²SCAN+rVV10 missed two of our marks. Taking a top under the free atom's energy plus 0.3 eV as passable, it gave 4 of 5 reported outcomes (3 of them inferred with DFT's help), but not the only one that was blocked, Au at bilayer silica. For K on graphene it gave a binding 46% (0.46 eV) stronger, and a height just over 7% lower, than those on graphite, against marks of 25% and 7%. It met our marks on 6 bond lengths in graphene's holes (1.2% off on average; 4 are EXAFS fits of N-doped carbon powders) and on adatoms' sites and magnetism (5 of 6 right, but not Co's site). The search can miss a lower path or minimum. A second one, with other random starts and twice the effort, moved 5 of 58 random cases' barriers by over 0.1 eV: one down by 0.4 eV (53%), and four up by 8 to 14%. Another learned potential led DFT to a barrier over 0.1 eV lower in 2 of 27 (by 4 to 5%), and to such a deeper minimum in 1 of 28 (by 7% of its binding). Cells about twice as large moved 10 barriers by 0.05 eV on average (1.5% of their mean, but 45% of the smallest), and their binding energies by up to 7%, though the cases that depend most on the k-mesh weren't among them. In 4 cases VASP, on the same structures, differed by up to 0.02 eV in the barrier (at most 8%) and up to 0.13 eV in the binding energy (29% of that one)."], "members": [{"member": "graphene", "note": "From above the atom relaxes as far as it does from below, so no barrier was found on the way in. What holds it back is the depth of its minimum. In r²SCAN+rVV10 the opening holds the atom 8.3 eV more tightly than the perfect sheet does, so getting away costs more than passing.", "r²SCAN+rVV10": 0.0}, {"member": "monolayer h-BN", "note": "From above the atom relaxes as far as it does from below, so no barrier was found on the way in. What holds it back is the depth of its minimum. In r²SCAN+rVV10 the opening holds the atom 7.9 eV more tightly than the perfect sheet does, so getting away costs more than passing.", "r²SCAN+rVV10": 0.0}]}, {"quantity": "the atom's binding energy in the deepest minimum that was found at the opening with the sheet's atoms in their places, from the free atom (positive where it binds), in eV", "methods_and_checks": ["Plane-wave PAW DFT in our DFT code, on a neutral, free-standing sheet. r²SCAN+rVV10 (in TaS₂ and NbS₂, rev-vdW-DF2) relaxed the minima and paths, which the learned potential PET-MAD-S 1.6 proposed, and the other functionals are single points at its structures. The barriers are unchecked, as we found no measured one for a metal's passage through a known opening. Against related measurements, mostly on supported sheets or bulk crystals, r²SCAN+rVV10 missed two of our marks. Taking a top under the free atom's energy plus 0.3 eV as passable, it gave 4 of 5 reported outcomes (3 of them inferred with DFT's help), but not the only one that was blocked, Au at bilayer silica. For K on graphene it gave a binding 46% (0.46 eV) stronger, and a height just over 7% lower, than those on graphite, against marks of 25% and 7%. It met our marks on 6 bond lengths in graphene's holes (1.2% off on average; 4 are EXAFS fits of N-doped carbon powders) and on adatoms' sites and magnetism (5 of 6 right, but not Co's site). The search can miss a lower path or minimum. A second one, with other random starts and twice the effort, moved 5 of 58 random cases' barriers by over 0.1 eV: one down by 0.4 eV (53%), and four up by 8 to 14%. Another learned potential led DFT to a barrier over 0.1 eV lower in 2 of 27 (by 4 to 5%), and to such a deeper minimum in 1 of 28 (by 7% of its binding). Cells about twice as large moved 10 barriers by 0.05 eV on average (1.5% of their mean, but 45% of the smallest), and their binding energies by up to 7%, though the cases that depend most on the k-mesh weren't among them. In 4 cases VASP, on the same structures, differed by up to 0.02 eV in the barrier (at most 8%) and up to 0.13 eV in the binding energy (29% of that one)."], "members": [{"member": "graphene", "r²SCAN+rVV10": 10.0, "HSE06+rVV10": 9.98, "rev-vdW-DF2": 10.98, "RPBE": 10.28}, {"member": "monolayer h-BN", "r²SCAN+rVV10": 8.52, "HSE06+rVV10": 8.31, "rev-vdW-DF2": 8.01, "RPBE": 7.62}], "agreement": {"margin": 0.1, "all methods": {"on_each_member's_sign": {"agree": 2, "disagree": 0}, "on_each_pair's_order": {"agree": 1, "disagree": 0}}, "HSE06+rVV10 against r²SCAN+rVV10": {"on_each_member's_sign": {"agree": 2, "disagree": 0}, "on_each_pair's_order": {"agree": 1, "disagree": 0}, "mean_difference": -0.115, "mean_absolute_difference_as_percent_of_the_mean_size": 1.2, "mean_absolute_difference_in_changes_between_members_as_percent_of_their_mean_size": 12.8}, "rev-vdW-DF2 against r²SCAN+rVV10": {"on_each_member's_sign": {"agree": 2, "disagree": 0}, "on_each_pair's_order": {"agree": 1, "disagree": 0}, "mean_difference": 0.235, "mean_absolute_difference_as_percent_of_the_mean_size": 8.0, "mean_absolute_difference_in_changes_between_members_as_percent_of_their_mean_size": 100.7}, "RPBE against r²SCAN+rVV10": {"on_each_member's_sign": {"agree": 2, "disagree": 0}, "on_each_pair's_order": {"agree": 1, "disagree": 0}, "mean_difference": -0.31, "mean_absolute_difference_as_percent_of_the_mean_size": 6.4, "mean_absolute_difference_in_changes_between_members_as_percent_of_their_mean_size": 79.7}}}]}